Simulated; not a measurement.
{"formula": "Zr2TiS6", "space_group": "C2/m", "property": "relaxed structure and formation energy", "method": {"name": "r²SCAN+rVV10", "program": "dft", "known_error": "On layered crystals in our tests, it missed measured formation enthalpies by 0.08 eV per atom and volumes by 1.9% on average. Its competing phases and elements may have used any of our builds. Put on one zero, their energies agreed within 0.13 meV per atom in nine of ten, but about one magnetic run in fifty ended in another state."}, "notes": ["A learned potential took the relaxation's first steps, and DFT finished it. No distortion of lower symmetry was looked for, except any that an order of spins or orbitals brings, so the crystal may be unstable against one.", "The hull is built from a list of measured and predicted phases of these elements, in the same method. Most of those were relaxed by a learned potential and then loosely by DFT, which in a few left the potential's cell as it was.", "In our tests the cohesive energies of 22 transition metals missed by 0.4 eV per atom on average, and a compound carries its elements' errors in proportion.", "A label such as S1 counts that element's sites, in the structure's order.", "The formation energy is relative to ω-Zr (lower in r²SCAN+rVV10 than its usual form), ω-Ti (lower in r²SCAN+rVV10 than its usual form) and orthorhombic S₈.", "Our list of phases has no other structure of this formula, so none was compared."], "caution": "Some of these results are doubtful; see the notes after them.", "structure": {"cell": {"a": 13.212, "b": 3.594, "c": 8.53, "beta": 105.11}, "sites": [["Zr", "4i", 0.3338, 0, 0.6734], ["Ti", "2a", 0, 0, 0], ["S", "4i", 0.0252, 0, 0.2927], ["S", "4i", 0.3074, 0, 0.3625], ["S", "4i", 0.3699, 0, 0.9804]], "relaxed_in": "r²SCAN+rVV10", "before_relaxation": {"source": "a calculated one from the Alexandria database", "space_group": "C2/m", "cell": {"a": 14.336, "b": 3.608, "c": 9.156, "beta": 111.26}, "sites": [["Zr", "4i", 0.3333, 0, 0.674], ["Ti", "2a", 0, 0, 0], ["S", "4i", 0.0316, 0, 0.2803], ["S", "4i", 0.3021, 0, 0.3755], ["S", "4i", 0.3764, 0, 0.9697]]}}, "values": {"formation_energy_eV_per_atom": -1.684, "energy_above_hull_meV_per_atom": 19, "cohesive_energy_eV_per_atom": 5.61, "band_gap_eV": 0.72, "gap_is_direct": false, "least_direct_gap_eV": 0.76, "density_g_per_cm3": 3.59, "volume_Å3_per_atom": 21.72, "magnetic_order": "none", "dimensions_of_bonding": 2, "is_polar": false, "nearest_neighbours_Å": {"Ti–S": 2.43, "Zr–S": 2.54}, "neighbours": {"Zr": "6 S (1 at 2.54, 4 at 2.55 and 1 at 2.58 Å) [ZrS₆ octahedron, angles 87 to 93°]", "Ti": "6 S (2 at 2.43 and 4 at 2.46 Å) [TiS₆ octahedron, angles 86 to 94°]", "S1": "1 Ti at 2.43 Å and 2 Zr at 2.55 Å", "S2": "3 Zr (2 at 2.55 and 1 at 2.58 Å)", "S3": "2 Ti at 2.46 Å and 1 Zr at 2.54 Å"}, "shortest_distances_of_other_pairs_Å": {"Zr–Ti": 3.55, "Zr–Zr": 3.59, "Ti–Ti": 3.59}, "lowest_mixture_of_other_formulas": [{"formula": "ZrS2", "space_group": "P-3m1", "share_of_atoms": 0.667, "formation_energy_eV_per_atom": -1.796, "structure_is_from": "the Materials Project"}, {"formula": "TiS2", "space_group": "P-3m1", "share_of_atoms": 0.333, "formation_energy_eV_per_atom": -1.515, "structure_is_from": "the Materials Project"}], "energy_above_that_mixture_meV_per_atom": 19}, "notes_on_the_results": {"notes": ["Through its 6 S, Zr shares edges with 4 Zr and 2 Ti. Through its 6 S, Ti shares edges with 4 Zr and 2 Ti.", "The strongest bonds, judged by their lengths, form layers, and the shortest contact between those is S–S at 3.56 Å.", "No moments survive from a start with parallel spins.", "The band gap is indirect, from a point near k = (0.17, 0, 0.17) to the zone-boundary point k = (0, 0, 0.5). At their nearest, the two edges' k-points lie 0.25 Å⁻¹ apart. The least direct gap lies at a point near k = (0.17, 0, 0.17). Here k is in the reciprocal axes of the conventional cell.", "At its size, the gap in r²SCAN+rVV10 is typically 20 to 40% too narrow, by our tests, and can be under half the real one."]}, "run_times": {"relaxation_and_ground_state": ["The learned potential PET-MAD, first guess at the structure, which DFT may not use (9 atoms): 11 s on 4 vCPUs (AMD EPYC).", "r²SCAN+rVV10 single point (9 atoms, 60 k-points, spin-polarised): 13 s on 4 vCPUs (AMD EPYC).", "r²SCAN+rVV10 single point (9 atoms, 288 k-points): 7 s on 16 vCPUs (AMD EPYC).", "r²SCAN+rVV10 relaxation, 2 runs (9 atoms): 6 s (225 k-points, 2 steps) and 15 s (120 k-points, 7 steps) on 16 vCPUs (AMD EPYC).", "r²SCAN+rVV10 single point with band energies (9 atoms, 120 k-points, bands at 206 k-points): 8 s on 16 vCPUs (AMD EPYC).", "r²SCAN+rVV10 single point with band energies (9 atoms, 120 k-points, bands at 28 k-points): 8 s on 4 vCPUs (AMD EPYC).", "Together these used 12 vCPU-minutes."]}}